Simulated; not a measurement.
{"formula": "NaYMgWO6", "space_group": "P2_1", "property": "Seebeck coefficient against doping and temperature", "of": {"carriers": "holes"}, "method": {"name": "Boltzmann equation at a constant relaxation time, on HSE06's bands with spin–orbit coupling, as our own script fitted them to its levels and r²SCAN's", "program": "The DFT code and BoltzTraP2 26.3.1", "known_error": "In our only tests with gaps over 1 eV in r²SCAN, on three oxides and TiCoSb, whose gaps reach 2.2 eV, it fell short of all 14 measured coefficients, typically by a third."}, "notes": ["BoltzTraP2 interpolated the bands from 102 k-points that symmetry leaves distinct, and misses further points near the edges by about 2 meV.", "Each mass is that of one parabolic band with as many holes and the same conductivity or Seebeck coefficient.", "The values without an axis are for grains of all orientations side by side. In so low a symmetry the axes are the conductivity's principal ones, which are found anew at each doping and temperature.", "While one sign of carrier conducts, the coefficient depends on how the relaxation time changes with energy, and not on its length. The second set of values has scattering in proportion to the density of states, which in doped crystals missed measurements by more, nearly always falling short, and sometimes had the wrong sign.", "Doping only moves the Fermi level in the static crystal's bands, which is crude at 10²¹ per cm³. Phonon drag and polarons are left out, and whether the crystal can be so doped or so heated isn't calculated.", "The remaining notes are on the crystal's structure and ground state.", "In a wide-gap oxide of Ti, V, Nb, Ta, Mo or W, the gap in r²SCAN is typically 0 to 15% below the measured edge of absorption, by our tests."], "caution": "Some of these results are doubtful; see the notes after them.", "values": {"net_doping_per_cm3": [1e+18, 1e+19, 1e+20, 1e+21], "seebeck_coefficient_microvolt_per_K": {"300 K": [726, 528, 332, 150], "600 K": [815, 616, 418, 224], "900 K": [861, 663, 465, 268]}, "seebeck_coefficient_with_scattering_by_density_of_states_microvolt_per_K": {"300 K": [633, 435, 240, 71], "600 K": [749, 551, 354, 164], "900 K": [810, 612, 414, 220]}, "seebeck_coefficient_by_axis_microvolt_per_K": {"best conducting": {"300 K": [719, 521, 325, 139], "600 K": [799, 600, 402, 206], "900 K": [842, 644, 445, 248]}, "second": {"300 K": [759, 561, 366, 188], "600 K": [849, 651, 453, 257], "900 K": [885, 687, 489, 291]}, "third": {"300 K": [714, 516, 320, 141], "600 K": [838, 639, 442, 254], "900 K": [908, 710, 512, 318]}}, "conductivity_over_relaxation_time_1e18_per_ohm_m_s": {"300 K": [0.0044, 0.044, 0.43, 3.4], "600 K": [0.0022, 0.022, 0.22, 2.0], "900 K": [0.0015, 0.015, 0.15, 1.4]}, "conductivity_over_relaxation_time_by_axis_1e18_per_ohm_m_s": {"best conducting": {"300 K": [0.0097, 0.097, 0.94, 7.2], "600 K": [0.0044, 0.044, 0.44, 3.8], "900 K": [0.0028, 0.028, 0.28, 2.5]}, "second": {"300 K": [0.0025, 0.025, 0.24, 2.1], "600 K": [0.0017, 0.017, 0.17, 1.6], "900 K": [0.0013, 0.013, 0.13, 1.3]}, "third": {"300 K": [0.0011, 0.011, 0.11, 0.79], "600 K": [0.00057, 0.0057, 0.057, 0.52], "900 K": [0.00046, 0.0046, 0.046, 0.45]}}, "fermi_level_below_the_valence_band_top_eV": {"300 K": [-0.16, -0.1, -0.04, 0.03], "600 K": [-0.39, -0.27, -0.15, -0.03], "900 K": [-0.64, -0.46, -0.29, -0.1]}, "conductivity_mass_in_electron_masses": {"300 K": [6.3, 6.4, 6.6, 8.4], "600 K": [13, 13, 13, 14], "900 K": [19, 19, 19, 20]}, "seebeck_mass_in_electron_masses": {"300 K": [6.1, 6.1, 6.1, 6.1], "600 K": [6.0, 6.0, 6.0, 5.9], "900 K": [5.7, 5.8, 5.7, 5.7]}, "highest_power_factor_over_relaxation_time_1e10_W_per_m_K2_s": {"300 K": 7.8, "600 K": 9.9, "900 K": 10}, "doping_at_that_power_factor_per_cm3": {"300 K": 6e+20, "600 K": 1e+21, "900 K": 1e+21}, "seebeck_coefficient_at_that_power_factor_microvolt_per_K": {"300 K": 184, "600 K": 224, "900 K": 268}, "gap_of_these_bands_eV": 4.99}, "structure": {"cell": {"a": 5.334, "b": 5.499, "c": 7.782, "beta": 90.32}, "sites": [["Na", "2a", 0.2471, 0, 0.0013], ["Y", "2a", 0.2636, 0.0967, 0.5007], ["Mg", "2a", 0.2499, 0.5414, 0.7527], ["W", "2a", 0.2392, 0.5346, 0.2363], ["O", "2a", 0.0529, 0.2153, 0.778], ["O", "2a", 0.075, 0.2346, 0.2172], ["O", "2a", 0.1469, 0.5009, 0.4955], ["O", "2a", 0.3272, 0.5637, 0.0117], ["O", "2a", 0.4418, 0.8129, 0.3132], ["O", "2a", 0.4665, 0.8375, 0.6868]], "relaxed_in": "r²SCAN", "starting_structure": "a calculated one from the Open Quantum Materials Database"}, "ground_state": {"method": "r²SCAN", "program": "dft", "energy_above_hull_meV_per_atom": 0, "magnetic_order": "none"}, "notes_on_the_results": {"notes": ["The holes are so heavy that they may hop rather than move in bands, which the calculation assumes.", "The bands are r²SCAN's, corrected by a fit to HSE06's own levels at 38 k-points. Near the edges the fit misses a point that is left out of it by about 3 meV, on average.", "The bands have a gap of 4.99 eV, against a gap of 3.92 eV in r²SCAN with spin–orbit coupling.", "Within 0.3 eV of their top, the valence bands have maxima at the zone-boundary point k = (0, 0, 0.5) (one valley), at the zone-boundary point k = (0.5, 0, −0.5) (one valley, 0.02 eV lower), at a point near k = (0.33, 0, 0.33) (2 valleys, in one spin–orbit branch, 0.10 eV lower), at the zone-boundary point k = (0.5, 0, 0) (one valley, in one spin–orbit branch, 0.13 eV lower) and further off at other points. Here k is in the reciprocal axes of the conventional cell. Valleys with a barrier of under 15 meV between them count as one. Where the coupling parts the spins, a valley that is named for a point may lie beside it.", "The highest power factor is sought among the dopings of 10¹⁷ to 10²¹ per cm³ that give the coefficient the carriers' own sign, and leave the Fermi level within 0.5 eV of the gap. At 600 and 900 K it is still rising at one of those limits."]}, "run_times": {"this_property": ["r²SCAN+SOC single point with band energies, 4 runs (20 atoms, 36 k-points): from 22 s (bands at 8 k-points) to 66 s (bands at 83 k-points) on 16 vCPUs (Intel Xeon), summing to 2.7 min.", "Gaussian-process model of a hybrid's correction to the bands, 3 runs: 1 to 2 s each on 4 vCPUs (AMD EPYC), summing to 4 s.", "HSE06+SOC single point with band energies, 3 runs (20 atoms, 18 k-points, light settings): from 4.0 min to 5.3 min (both of those: bands at 9 k-points) on 16 vCPUs (Intel Xeon), summing to 14 min.", "BoltzTraP2, band interpolation and Boltzmann transport (20 atoms, 40 bands, 102 irreducible k-points): 7 s on 4 vCPUs (AMD EPYC).", "BoltzTraP2, band interpolation and search for valleys (20 atoms, 40 bands, 102 irreducible k-points): 2 s on 4 vCPUs (AMD EPYC).", "Together these used 4.5 vCPU-hours."]}}